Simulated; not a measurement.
{"formula": "CdZn4Se5", "space_group": "R3m", "property": "doping limits", "method": {"name": "r²SCAN supercells of the charged native defects, at one k-point, corrected for their size, and set against HSE06's band edges", "program": "VASP 6.6.1, with our DFT code for the band edges and the permittivity, and pydefect 0.10.1 for the correction", "known_error": "Where two crystals' limits differed by 0.75 eV or more, the one with the lower value had reached the higher measured carrier density in 26 of 26 p-type pairs, mostly against three oxides, and 36 of 47 n-type ones, and in wide gaps the limits can be too hopeful by 0.7 eV or more."}, "notes": ["The limits are from vacancies of Cd, Zn and Se; interstitial Cd, Zn and Se; the antisites Se on Cd, Se on Zn, Cd on Se and Zn on Se. Of the sites of Zn and Se, only three each were calculated. Net charges are in brackets, with any spin. With its electrons paired, each is taken at its usual charges, or, if it has none, at growing charges of both signs, up to one that is too great for it, and beyond 4 only as far as its ions' full charges lead. Unpaired electrons are tried where one of those states has a level for them. A listed state needn't be the defect's stable one anywhere in the gap, and at a high charge may include carriers that the host traps beside it. The supercell has 70 atoms, and its images lie 10.7 Å apart. There, at one mean-value k-point, away from Γ, VASP relaxed 90 defect structures with PBEsol, and then, with r²SCAN, each defect's best at each charge that it held. A relaxation stops, often at its first step in the second functional, once it is predicted to gain under 4 meV more in the first or 8 meV in the second, and that gain is counted. One that runs out of steps may have up to 50 meV left. The size correction (after Kumagai and Oba) uses a static permittivity of 9.6 to 9.8 by axis.", "A limit is the Fermi level at which the first of these native defects costs nothing, and says nothing of whether a dopant dissolves or is shallow.", "The remaining notes are on the crystal's structure and ground state.", "The gap in r²SCAN is typically 20 to 30% too narrow, by our tests."], "caution": "Some of these results are doubtful; see the notes after them.", "values": {"host_band_gap_eV": 1.91, "p_type_limit_above_valence_band_eV": -0.36, "n_type_limit_below_conduction_band_eV": -0.19, "growth_for_these_limits": "the best for each doping", "are_only_lower_bounds": true}, "structure": {"cell": {"a": 4.061, "c": 50.14}, "sites": [["Cd", "3a", 0, 0, 0], ["Zn", "3a", 0, 0, 0.1979], ["Zn", "3a", 0, 0, 0.4018], ["Zn", "3a", 0, 0, 0.5958], ["Zn", "3a", 0, 0, 0.7998], ["Se", "3a", 0, 0, 0.0526], ["Se", "3a", 0, 0, 0.2468], ["Se", "3a", 0, 0, 0.4507], ["Se", "3a", 0, 0, 0.6445], ["Se", "3a", 0, 0, 0.8487]], "relaxed_in": "r²SCAN", "starting_structure": "a calculated one from the Alexandria database"}, "ground_state": {"method": "r²SCAN", "program": "our DFT code", "energy_above_hull_meV_per_atom": 17, "magnetic_order": "none"}, "notes_on_the_results": {"notes": ["Aligned by the mean electrostatic potential, HSE06's valence-band top lies 0.30 eV below r²SCAN's, and its conduction-band bottom 0.22 eV above r²SCAN's, whose gap is 1.39 eV with the supercell's settings. The chemical potentials are bounded by the crystal's competing phases, calculated in our DFT code with r²SCAN at 0 K. Any lower form of its own formula is ignored. These energies put the crystal 17 meV per atom above its competing phases of other formulas, which is within the functional's error, so it is taken as level with them, which narrows the chemical potentials' range or fixes them.", "p-type limit: −0.36 eV, counted from the valence-band top into the gap, and so inside the band. Only with the Fermi level there would interstitial Zn (2+) and Se on Cd (2+) cost nothing. This is with chemical potentials, counted from the elements at 0 K, of −1.51 eV for Cd, −1.69 eV for Zn and −0.02 eV for Se, in equilibrium with solid CdSe from the Materials Project and solid ZnSe from the Materials Project.", "In that growth, with the Fermi level at the valence-band top, the formation energies, in the order in which the donors would pin it, are 0.72 eV for interstitial Zn (2+), 0.72 eV for Se on Cd (2+), 1.13 eV for the Se vacancy (2+), 1.20 eV for interstitial Cd (2+), 1.28 eV for Se on Zn (2+), 3.39 eV for Zn on Se (4+), 0.88 eV for Se on Cd (+, spin 1/2), 3.72 eV for Cd on Se (4+), 3.35 eV for Cd on Se (3+, spin 1/2), 3.67 eV for Zn on Se (3+, spin 1/2), 1.27 eV for Se on Zn (+, spin 1/2), 2.56 eV for Cd on Se (2+), 2.86 eV for Zn on Se (2+), 1.78 eV for the Se vacancy (+, spin 1/2), 3.17 eV for interstitial Cd (+, spin 1/2), 3.62 eV for Cd on Se (+, spin 1/2) and 3.83 eV for Zn on Se (+, spin 1/2). Where a defect costs more at a greater charge, by these energies it never takes that charge with the Fermi level in the gap. Interstitial Zn (2+) has 4 Se at 2.44 to 2.50 Å.", "n-type limit: −0.19 eV, counted from the conduction-band bottom into the gap, and so inside the band. Only with the Fermi level there would the Cd vacancy (2−) cost nothing. By HSE06's edges that is too near the edge to tell whether n-type doping is hindered. This is with chemical potentials, counted from the elements at 0 K, of 0.00 eV for Cd, −0.17 eV for Zn and −1.53 eV for Se, in equilibrium with elemental Cd, solid CdSe from the Materials Project and solid ZnSe from the Materials Project.", "In that growth, with the Fermi level at the conduction-band bottom, the formation energies, in the order in which the acceptors would pin it, are 0.39 eV for the Cd vacancy (2−), 0.54 eV for the Zn vacancy (2−), 0.61 eV for the Se vacancy (2−), 0.43 eV for the Se vacancy (−, spin 1/2), 2.41 eV for Zn on Se (2−), 2.53 eV for Cd on Se (2−), 1.32 eV for the Cd vacancy (−, spin 1/2), 4.01 eV for Zn on Se (3−, spin 1/2), 5.55 eV for Cd on Se (4−), 4.24 eV for Cd on Se (3−, spin 1/2), 5.83 eV for Zn on Se (4−), 1.99 eV for Zn on Se (−, spin 1/2), 4.05 eV for interstitial Se (2−), 2.05 eV for Cd on Se (−, spin 1/2), 2.11 eV for the Zn vacancy (−, spin 1/2) and 3.84 eV for interstitial Se (−, spin 1/2). Where a defect costs more at a greater charge, by these energies it never takes that charge with the Fermi level in the gap. Around the Cd vacancy (2−), its 4 nearest Se (at first 2.59 to 2.64 Å away) move about 0.3 Å inwards.", "Se on Cd (4+), Se on Cd (3+), Se on Zn (4+) and Se on Zn (3+) are left out, since each doesn't hold that charge here, and takes electrons from the valence band or from distant atoms. Whether a defect holds a charge was tested only in PBEsol or r²SCAN, so a state that is left out might be held with the Fermi level between r²SCAN's band edge and HSE06's. The p-type limit lies beyond r²SCAN's own band edge, so such a state could pin the Fermi level sooner. A hole or an electron in a wide orbital that is made of a band's own states is taken to move with that band's edge from r²SCAN to HSE06. The formation energies above include that change, which is 0.30 eV for the Zn vacancy (−, spin 1/2) and 0.44 eV for Zn on Se (4−).", "A separate study of Zn on Cd found a state at a charge of +1 that isn't counted here. In the same growth it would put the p-type limit at −0.12 eV, so the one that is given may be too hopeful.", "The remaining notes are on the crystal's structure and ground state.", "Another structure of this formula, one from the Materials Project in space group I-4m2, lies 8 meV per atom below the crystal."]}, "run_times": {"this_property": ["Our DFT code, r²SCAN single point (10 atoms, 49 k-points): 9 s on 4 vCPUs (AMD EPYC).", "Our DFT code, HSE06 single point (10 atoms, 100 k-points): 84 s on 16 vCPUs (AMD EPYC).", "Our DFT code, r²SCAN single point with band energies (10 atoms, 100 k-points, bands at 4 k-points): 11 s on 4 vCPUs (AMD EPYC).", "Our DFT code, r²SCAN DFPT Γ-point phonons, permittivity and Born charges with their ground state (10 atoms, 121 k-points, further k-points of its own for the field's response): 79 s on 16 vCPUs (AMD EPYC).", "pydefect, finite-size charge corrections, 123 runs: 2 to 4 s each on 4 vCPUs, summing to 4.5 min.", "Its runs, timed or not, include those on the perfect crystal, and any on an element, but not those behind its hull of competing phases."]}}